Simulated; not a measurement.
{"material": "amorphous Ti₀.₉Al₀.₁O₁.₉₅ on Ga₂AsSb", "family": "amorphous insulators on silicon, germanium and other cubic channels", "design": {"channel": "Ga2AsSb", "host": "Ti", "guest": "Al", "share": 0.1, "nitrogen": 0}, "what": "one cell of amorphous Ti₀.₉Al₀.₁O₁.₉₅", "formula": "Al4Ti32O70", "method": "Quenched from the melt with the learned potential PET-MAD, which also gave the vibrations, and relaxed with its cell in r²SCAN (our DFT code). The gap with vibrations is from one snapshot, so its difference from the gap at rest is noisy. A gap is at Γ. It passes over one filled level for every 20 anions, and up to as many empty ones that are spread over fewer than ten atoms. The number of empty levels that are passed over is 1 in r²SCAN, 1 in HSE06, and in dielectric-dependent PBE0 1 at rest and 2 in the snapshot. So those four gaps may not all end on the same level. With 1 empty level passed over in each, and the same filled ones, the gaps would be 3.33, 4.51, 5.26 and 4.89 eV. Our DFT code is version 0.2.0, and VASP is version 6.6.1, in our patched build r10. PET-MAD gives forces in two ways, as the gradient of its energy and by a quicker direct prediction, which needn't agree with it. This cell was quenched with the gradient, and the glasses in the method's own check against measurements with the direct forces. The optical permittivity is from r²SCAN in VASP.", "check_against_measurements": {"summary": "This method failed its check, against internal photoemission from one group on 12 channels and photoemission from seven groups on silicon. Between channels, a change in the insulator's conduction edge over the channel's valence edge was 0.68 eV off (root mean square), where 0.5 was allowed and predicting no change gives 0.70. A change of insulator was 0.69 eV off for electrons, against 0.64, and 0.87 for holes, against 0.92. Without silica, both were about twice as far off as predicting no change. Against internal photoemission, the conduction edges of insulators other than silica lay 0.5 eV too low on silicon, on average, and 0.5 eV too high on germanium. Barriers for holes were 0.7 eV too high on average, and Al₂O₃'s and HfO₂'s on silicon 0.9 to 2.3 eV too high. Nine of the alloy channels weren't compared, SiGe among them. The channel's gap, which the barrier for electrons subtracts, is unchecked, as are the density, the permittivity and the bonds.", "properties": {}}, "caveats": ["By our own rule, a cell is partly crystallised if its cations' strongest Bragg peak is over half a perfect crystal's. Glassy ones have 0.15 to 0.4 of it, and some lie between.", "The hybrid's gaps of these glasses can miss those of real films by about 2 eV either way. Silica's is 9.9 eV against a measured 8.9 (Afanas'ev and Stesmans, 2000)."], "quench_ps": 14.4, "partly_crystallised": false, "density_g_cm3": 2.999, "optical_permittivity_zz": 4.04, "gap_ev": {"r2scan": 3.332, "hse06": 4.514, "dielectric_dependent_pbe0": 5.259, "dielectric_dependent_pbe0_with_vibrations": 4.942}, "cations": {"Al": {"anions_around": 4.5, "median_bond_angstrom": 1.783}, "Ti": {"anions_around": 5.094, "median_bond_angstrom": 1.896}}, "largest_force_left_ev_angstrom": 0.031, "structure_from_learned_potential": {"lattice_angstrom": [[11.546, 0.0, 0.0], [0.0, 11.546, 0.0], [0.0, 0.0, 11.546]], "sites_fractional": [["O", 0.8094, 0.7778, 0.2885], ["O", 0.8441, 0.8843, 0.9161], ["O", 0.2548, 0.2425, 0.7868], ["O", 0.4262, 0.7621, 0.7625], ["O", 0.8493, 0.6375, 0.8814], ["O", 0.6214, 0.2084, 0.6101], ["Ti", 0.963, 0.4221, 0.9249], ["Ti", 0.8093, 0.6237, 0.7192], ["Ti", 0.792, 0.444, 0.1683], ["Ti", 0.5007, 0.3192, 0.5981], ["Ti", 0.3147, 0.1755, 0.909], ["Ti", 0.9316, 0.8214, 0.3748], ["Ti", 0.5978, 0.9421, 0.2705], ["O", 0.2387, 0.7071, 0.0386], ["O", 0.2381, 0.1714, 0.0597], ["O", 0.2311, 0.0236, 0.8988], ["Ti", 0.7536, 0.1433, 0.6623], ["O", 0.64, 0.4096, 0.2034], ["O", 0.0298, 0.8597, 0.2492], ["Ti", 0.202, 0.6194, 0.9159], ["O", 0.6407, 0.0175, 0.0283], ["O", 0.4032, 0.6747, 0.5364], ["Ti", 0.3915, 0.8121, 0.6059], ["Al", 0.2284, 0.2372, 0.6379], ["O", 0.178, 0.3219, 0.2643], ["O", 0.7584, 0.1189, 0.8115], ["O", 0.4445, 0.6275, 0.1106], ["O", 0.6928, 0.731, 0.6773], ["O", 0.5619, 0.4686, 0.9697], ["Ti", 0.4652, 0.5724, 0.4292], ["Ti", 0.7003, 0.6719, 0.255], ["Ti", 0.0316, 0.3368, 0.3057], ["O", 0.8691, 0.5347, 0.5939], ["Ti", 0.1901, 0.9622, 0.5324], ["O", 0.486, 0.3794, 0.7425], ["O", 0.0837, 0.5165, 0.9352], ["O", 0.3616, 0.2646, 0.5698], ["O", 0.0841, 0.8905, 0.9723], ["Ti", 0.2731, 0.325, 0.1355], ["O", 0.4483, 0.1048, 0.8852], ["O", 0.3304, 0.9001, 0.4728], ["O", 0.3283, 0.5491, 0.8526], ["O", 0.5885, 0.6461, 0.3622], ["Ti", 0.4338, 0.4368, 0.8747], ["O", 0.2519, 0.8838, 0.675], ["O", 0.6116, 0.8041, 0.179], ["O", 0.7865, 0.9811, 0.6212], ["Al", 0.168, 0.0193, 0.0435], ["O", 0.0487, 0.873, 0.5278], ["O", 0.3434, 0.7664, 0.2703], ["Al", 0.7544, 0.0065, 0.9175], ["O", 0.1823, 0.0998, 0.5908], ["O", 0.0399, 0.0641, 0.1196], ["Ti", 0.9349, 0.8799, 0.6369], ["O", 0.9816, 0.1908, 0.2751], ["O", 0.6369, 0.9017, 0.4162], ["O", 0.7207, 0.5992, 0.1127], ["O", 0.2222, 0.925, 0.1532], ["O", 0.0305, 0.9499, 0.7479], ["O", 0.8337, 0.7961, 0.5177], ["Ti", 0.3115, 0.9094, 0.2922], ["O", 0.8332, 0.0987, 0.0286], ["O", 0.9218, 0.9863, 0.379], ["O", 0.4111, 0.3226, 0.2036], ["O", 0.6186, 0.9294, 0.8369], ["O", 0.9917, 0.6672, 0.408], ["Ti", 0.9613, 0.3663, 0.6201], ["Ti", 0.2966, 0.612, 0.1946], ["Ti", 0.5263, 0.3694, 0.1056], ["Ti", 0.6977, 0.1481, 0.1168], ["O", 0.1331, 0.7369, 0.8303], ["O", 0.9787, 0.4079, 0.4459], ["Ti", 0.1092, 0.7752, 0.1256], ["Ti", 0.1632, 0.9012, 0.8146], ["O", 0.6999, 0.5267, 0.7836], ["Ti", 0.9032, 0.55, 0.4347], ["O", 0.0057, 0.2832, 0.9911], ["Ti", 0.0382, 0.0243, 0.2851], ["O", 0.9371, 0.4088, 0.7743], ["O", 0.6104, 0.7002, 0.9225], ["O", 0.982, 0.7157, 0.0501], ["Ti", 0.575, 0.7892, 0.78], ["O", 0.3562, 0.5389, 0.3242], ["O", 0.7953, 0.5411, 0.3159], ["Ti", 0.9578, 0.7844, 0.9106], ["O", 0.4499, 0.9836, 0.2647], ["O", 0.2571, 0.4787, 0.1055], ["O", 0.4474, 0.8683, 0.0012], ["O", 0.5207, 0.4432, 0.5014], ["O", 0.6766, 0.0755, 0.253], ["O", 0.8039, 0.2696, 0.1546], ["O", 0.873, 0.2375, 0.6156], ["Ti", 0.6927, 0.8655, 0.5551], ["O", 0.1727, 0.0074, 0.3673], ["O", 0.5417, 0.8726, 0.6212], ["O", 0.1071, 0.3286, 0.6185], ["Ti", 0.5219, 0.7451, 0.0554], ["Ti", 0.7109, 0.5615, 0.9369], ["Al", 0.5189, 0.9879, 0.9415], ["O", 0.1463, 0.6608, 0.2245], ["O", 0.3779, 0.3278, 0.9769], ["O", 0.5843, 0.2357, 0.0582], ["O", 0.8169, 0.4435, 0.0012], ["O", 0.9246, 0.7519, 0.7252], ["O", 0.9544, 0.4232, 0.2041], ["Ti", 0.9414, 0.1916, 0.0982]]}, "structure_after_r2scan": {"lattice_angstrom": [[11.748, 0.105, -0.205], [0.105, 11.149, 0.091], [-0.205, 0.091, 11.671]], "sites_fractional": [["O", 0.8034, 0.7815, 0.2909], ["O", 0.8501, 0.8791, 0.9078], ["O", 0.2524, 0.2457, 0.7872], ["O", 0.4409, 0.7496, 0.7604], ["O", 0.8601, 0.6156, 0.8898], ["O", 0.6149, 0.1974, 0.6125], ["Ti", 0.9475, 0.4468, 0.9186], ["Ti", 0.8229, 0.6008, 0.7265], ["Ti", 0.7833, 0.441, 0.1691], ["Ti", 0.4925, 0.3101, 0.5993], ["Ti", 0.3147, 0.1733, 0.9076], ["Ti", 0.9284, 0.8265, 0.3725], ["Ti", 0.5812, 0.9444, 0.281], ["O", 0.2434, 0.7216, 0.0498], ["O", 0.237, 0.1783, 0.0542], ["O", 0.2341, 0.0181, 0.9056], ["Ti", 0.7534, 0.143, 0.6631], ["O", 0.6326, 0.4116, 0.202], ["O", 0.0198, 0.8613, 0.2435], ["Ti", 0.2106, 0.6029, 0.947], ["O", 0.6483, 0.0132, 0.0163], ["O", 0.4051, 0.6643, 0.5362], ["Ti", 0.3968, 0.8023, 0.6099], ["Al", 0.2225, 0.2393, 0.6405], ["O", 0.1772, 0.3335, 0.2482], ["O", 0.7629, 0.124, 0.8111], ["O", 0.4491, 0.6271, 0.1089], ["O", 0.7087, 0.7277, 0.6787], ["O", 0.5599, 0.4694, 0.9654], ["Ti", 0.4694, 0.5679, 0.4271], ["Ti", 0.6954, 0.6738, 0.2581], ["Ti", 0.036, 0.3452, 0.3001], ["O", 0.8626, 0.5328, 0.5802], ["Ti", 0.1873, 0.9561, 0.5394], ["O", 0.4822, 0.3815, 0.7377], ["O", 0.0829, 0.5091, 0.9278], ["O", 0.3514, 0.2629, 0.5723], ["O", 0.0823, 0.8941, 0.98], ["Ti", 0.2702, 0.3317, 0.1253], ["O", 0.4479, 0.1069, 0.8774], ["O", 0.3259, 0.8965, 0.4792], ["O", 0.3273, 0.556, 0.8598], ["O", 0.5921, 0.6436, 0.3679], ["Ti", 0.4338, 0.4378, 0.8692], ["O", 0.2545, 0.8742, 0.6803], ["O", 0.6012, 0.8099, 0.1869], ["O", 0.7919, 0.9769, 0.6268], ["Al", 0.1663, 0.0248, 0.0441], ["O", 0.0479, 0.8691, 0.5328], ["O", 0.3578, 0.7718, 0.2753], ["Al", 0.7619, 0.0065, 0.9154], ["O", 0.1754, 0.0982, 0.5963], ["O", 0.0434, 0.079, 0.1168], ["Ti", 0.9387, 0.8695, 0.6401], ["O", 0.9854, 0.1976, 0.2756], ["O", 0.6368, 0.9036, 0.4209], ["O", 0.7109, 0.6062, 0.1137], ["O", 0.2151, 0.9343, 0.1656], ["O", 0.0343, 0.9366, 0.7535], ["O", 0.8384, 0.795, 0.515], ["Ti", 0.3093, 0.9171, 0.3042], ["O", 0.8339, 0.0989, 0.0295], ["O", 0.928, 0.9945, 0.3754], ["O", 0.4063, 0.3237, 0.1951], ["O", 0.6215, 0.9308, 0.8251], ["O", 0.994, 0.669, 0.401], ["Ti", 0.9557, 0.3719, 0.6157], ["Ti", 0.3064, 0.6275, 0.198], ["Ti", 0.5212, 0.3708, 0.1034], ["Ti", 0.6974, 0.1412, 0.1141], ["O", 0.1371, 0.7313, 0.847], ["O", 0.9816, 0.4085, 0.4417], ["Ti", 0.1089, 0.7805, 0.1295], ["Ti", 0.1705, 0.8903, 0.8186], ["O", 0.6964, 0.5267, 0.7853], ["Ti", 0.9022, 0.553, 0.4287], ["O", 0.9841, 0.2951, 0.9811], ["Ti", 0.042, 0.0267, 0.2808], ["O", 0.9206, 0.4371, 0.7635], ["O", 0.6205, 0.7065, 0.9239], ["O", 0.9941, 0.706, 0.0494], ["Ti", 0.5882, 0.7834, 0.7723], ["O", 0.3651, 0.533, 0.3179], ["O", 0.7928, 0.5363, 0.3127], ["Ti", 0.9705, 0.7817, 0.9102], ["O", 0.4366, 0.0024, 0.2803], ["O", 0.2552, 0.4947, 0.0851], ["O", 0.4544, 0.8698, 0.9952], ["O", 0.5203, 0.4309, 0.4986], ["O", 0.6689, 0.0678, 0.2478], ["O", 0.798, 0.2653, 0.1629], ["O", 0.8671, 0.2429, 0.6144], ["Ti", 0.6992, 0.8594, 0.5579], ["O", 0.1695, 0.006, 0.3741], ["O", 0.5451, 0.8614, 0.6148], ["O", 0.1002, 0.3342, 0.6264], ["Ti", 0.5306, 0.7438, 0.0543], ["Ti", 0.7047, 0.5578, 0.9375], ["Al", 0.5265, 0.9867, 0.9293], ["O", 0.1587, 0.6654, 0.2328], ["O", 0.3784, 0.33, 0.972], ["O", 0.5805, 0.2321, 0.0593], ["O", 0.8024, 0.437, 0.007], ["O", 0.9322, 0.7337, 0.7278], ["O", 0.95, 0.4242, 0.1957], ["Ti", 0.9361, 0.2031, 0.0951]]}, "run_times": ["r²SCAN and HSE06 on the channel's crystal in our DFT code (8 atoms): 91 s on 16 vCPUs (AMD EPYC).", "melt and quench of the insulator on the channel with PET-MAD, 10 runs (262 atoms): 680 to 1,458 s each on 16 vCPUs (AMD EPYC, Intel Xeon).", "r²SCAN relaxation of the stack in our DFT code, 10 runs (262 atoms): 291 to 994 s each on 16 vCPUs (AMD EPYC, Intel Xeon).", "melt, quench and vibrations of the glass with PET-MAD, on its energy's gradient, 6 runs (106 atoms): 1,972 to 2,192 s each on 4 vCPUs (Intel Xeon).", "r²SCAN relaxation of the glass in our DFT code, 6 runs (106 atoms): 150 to 600 s each on 16 vCPUs (AMD EPYC).", "levels of the glass in our DFT code, once with HSE06 and twice with dielectric-dependent PBE0, 6 runs (106 atoms): 259 to 404 s each on 16 vCPUs (AMD EPYC)."]}